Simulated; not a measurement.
{"formula": "HfNiPt6", "space_group": "P4/mmm", "property": "magnetocrystalline anisotropy and orbital moments", "method": {"name": "r²SCAN with spin–orbit coupling, in the projected form, by second variation, summed by tetrahedra", "program": "dft", "known_error": "On 20 ferromagnetic metals in our tests, given their measured structures and orders, it had the measured easy direction for 16 and the anisotropy constant within a factor of two for 10, but another order can reverse its sign. r²SCAN has no unique form for spins that can tilt. On 60 random magnets with small cells, in the DFT code but with smearing, older PAW data and coarser k-meshes, the spin–orbit part in its multicollinear form, which we trust less, differed from the projected form's by a median of 21%, and had the other sign for 6. In the projected form, second variation came within 10% of self-consistent runs for 56 of the 58 of those that had both."}, "notes": ["With so heavy an element, second variation can be a third off a self-consistent result.", "The anisotropy is for 0 K, and includes the dipolar energy. We haven't tested the orbital moments against measurements.", "The remaining notes are on the crystal's structure and ground state.", "A non-collinear magnetic order, of which none was calculated, may be lower.", "r²SCAN can give a metal moments that are too large, or that the real one lacks, and can choose the wrong order."], "structure": {"cell": {"a": 5.575, "c": 3.93}, "sites": [["Hf", "1a", 0, 0, 0], ["Ni", "1c", 0.5, 0.5, 0], ["Pt", "2f", 0, 0.5, 0], ["Pt", "4k", 0.2535, 0.2535, 0.5]], "relaxed_in": "r²SCAN", "starting_structure": "a calculated one from the Alexandria database"}, "values": {"anisotropy_constant_MJ_per_m3": -0.95, "anisotropy_energy_meV_per_magnetic_atom": -0.73, "easy_plane_at_right_angles_to": "c", "direction_is_clear_of_the_k_point_error": true, "orbital_moments_μB": {"spins along c": {"Ni": 0.065}, "spins along a": {"Ni": 0.064}}}, "ground_state": {"method": "r²SCAN", "program": "dft", "energy_above_hull_meV_per_atom": 16, "magnetic_order": "antiferromagnetic"}, "notes_on_the_results": {"notes": ["In the calculated order, spins are parallel out to 3.93 Å, and opposed in all of the Ni–Ni pairs at 5.57 Å and in all at 6.82 Å. The real crystal's pattern can be another.", "Spin–orbit coupling is added to the collinear state by second variation. In r²SCAN the spin moments within atomic spheres are Ni ±1.17 μB.", "The spins lie in the plane at right angles to c. Along c they cost 0.73 meV per magnetic atom more, so K = −0.95 MJ/m³, to within about 0.08 from the k-points and how they are summed.", "In meV per magnetic atom, the energy along a less that along c is made of −0.67 from spin–orbit coupling in second variation with smearing, −0.06 from removing the smearing and +0.00 from the dipolar fields between the atoms (without a sample's shape). Half the change in each element's spin–orbit energy is Hf +0.03, Ni −0.30, Pt −0.39. That splits what two elements cause together equally between them, and would add up to the first part if second order were exact.", "Orbital moments are means over a site's atoms, projected on orthogonalised (Löwdin) atomic orbitals, in second variation, and positive where parallel to the atom's spin.", "The dipolar part is summed over the spin density of the run without spin–orbit coupling. It leaves out each atom's field on itself, taking an atom to be all the points that lie nearest to it.", "In its projected form, r²SCAN sees the spin density only along the direction that is being tested, so a tilt of the spins away from that direction has no exchange field.", "By the DFT code's own check, the state without spin–orbit coupling may be unstable. No lower one was sought, and it could have another anisotropy.", "The finest k-mesh has 2,000 points. The directions' energies are summed on it by tetrahedra, which have no smearing but converge more slowly with the k-mesh. The density, the spin and orbital moments and the elements' shares have a Gaussian smearing of 0.1 eV. The PAW data and the cutoff, of 627 eV, are the defaults of the DFT code."]}, "run_times": {"this_property": ["r²SCAN single point (16 atoms, 250 k-points, spin-polarised): 1.8 min on 8 vCPUs (Intel Xeon).", "NumPy and SciPy, dipolar sum over the spin density: 11 s on 8 vCPUs (Intel Xeon).", "r²SCAN single point with force-theorem magnetic anisotropy, continued from the converged state (16 atoms, 250 k-points, 2,000-point k-mesh for the non-self-consistent bands, spin-polarised): 16 min on 8 vCPUs (Intel Xeon).", "Together these used 2.3 vCPU-hours."]}}